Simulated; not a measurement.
{"formula": "Y2FeSn4", "space_group": "Amm2", "property": "plasma frequency and Fermi velocity", "method": {"name": "r²SCAN", "program": "The DFT code and BoltzTraP2 26.3.1", "known_error": "In our tests on 28 metals, its plasma frequencies missed the measured ones by 13% in the median and were mostly too high, most of all in the magnets Fe and FeSn, at 1.7 and 2.6 times the measured."}, "notes": ["BoltzTraP2 interpolated the bands from 1264 irreducible k-points. The sums over the Fermi surface are at 300 K, without spin–orbit coupling. The plasma frequency is Drude's, unscreened. All electrons are taken to have one mean free path λ, which isn't calculated. Correlations that make electrons heavier are left out.", "These are the figures of the magnetic order that is given, and can change much with that order.", "The remaining notes are on the crystal's structure and ground state.", "r²SCAN puts the magnetic metals Cr, Fe and Co too low in energy beside many of their compounds, so one that has been made can seem unstable, most of all where that element is among its competing phases.", "r²SCAN can give a metal moments that are too large, or that the real one lacks, and can choose the wrong order."], "caution": "The crystal's structure or ground state is in some doubt; see the notes after the results.", "values": {"plasma_frequency_eV": 2.14, "rms_fermi_velocity_1e5_m_per_s": 3.18, "resistivity_times_mean_free_path_1e-16_ohm_m2": 36.6, "lowest_plasma_frequency_eV": 1.32, "highest_plasma_frequency_eV": 3.0, "resistivity_times_mean_free_path_along_best_axis_1e-16_ohm_m2": 19.7, "resistivity_times_mean_free_path_along_worst_axis_1e-16_ohm_m2": 85.1}, "structure": {"cell": {"a": 4.497, "b": 4.501, "c": 16.914}, "sites": [["Y", "2a", 0, 0, 0], ["Y", "2b", 0.5, 0, 0.2088], ["Fe", "2a", 0, 0, 0.7973], ["Sn", "2a", 0, 0, 0.3649], ["Sn", "2a", 0, 0, 0.6499], ["Sn", "2b", 0.5, 0, 0.5358], ["Sn", "2b", 0.5, 0, 0.8623]], "relaxed_in": "r²SCAN", "starting_structure": "a guess, made by putting other elements into a known structure and scaling its cell"}, "ground_state": {"method": "r²SCAN", "program": "dft", "energy_above_hull_meV_per_atom": 116, "magnetic_order": "antiferromagnetic"}, "notes_on_the_results": {"notes": ["The plasma frequency is 3.00 eV along a, 1.76 along c and 1.32 along b, with a root mean square of 2.14. On their own k-mesh, these sums have 0.42 states per eV and atom at the Fermi level.", "The resistivity times λ is 19.7 × 10⁻¹⁶ Ω m² along a, 51.0 along c and 85.1 along b, with a harmonic mean of 36.6.", "The remaining notes are on the crystal's structure and ground state.", "In its magnetic order, a distortion shifts atoms by up to 0.03 Å, which is averaged out in the structure that is given."]}, "run_times": {"this_property": ["r²SCAN single point with band energies, 8 runs (14 atoms, 288 k-points, spin-polarised): from 53 s (bands at 64 k-points) to 2.8 min (bands at 632 k-points) on 16 vCPUs, summing to 16 min.", "BoltzTraP2, band interpolation and Boltzmann transport, 4 runs (14 atoms, 16 bands): from 4 s (64 irreducible k-points) to 10 s (1,264 irreducible k-points) on 4 vCPUs (Intel Xeon), summing to 22 s.", "Together these used 4.3 vCPU-hours."]}}